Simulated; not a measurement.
{"formula": "Sc6Pd7Al16", "space_group": "Fm-3m", "property": "phonon-limited electrical resistivity", "method": {"name": "An attempt at harmonic phonons and their coupling to each spin's electrons by linear response in PBEsol, without spin–orbit coupling", "program": "dft", "known_error": "It leaves out magnons and disorder of the spins, and in our tests it gave 0.24 to 0.79 times the measured resistivities of seven magnets that are ordered at 300 K, and Fe's current a polarisation of 21%, against 77% measured in a film (arXiv:2412.20531)."}, "notes": ["It's in PBEsol since we don't run r²SCAN's linear response on magnets."], "caution": "The crystal's structure or ground state is in some doubt; see the notes after the results.", "values": {"resistivity_300K_microohm_cm": null}, "structure": {"cell": {"a": 12.408}, "sites": [["Sc", "24e", 0.308, 0, 0], ["Pd", "4a", 0, 0, 0], ["Pd", "24d", 0, 0.25, 0.25], ["Al", "32f", 0.1202, 0.1202, 0.1202], ["Al", "32f", 0.3327, 0.3327, 0.3327]], "relaxed_in": "r²SCAN", "starting_structure": "a calculated one from the Materials Project"}, "ground_state": {"method": "r²SCAN", "program": "dft", "energy_above_hull_meV_per_atom": 6, "magnetic_order": "ferromagnetic", "kind_of_order_is_decided_in_this_method": false}, "notes_on_the_results": {"notes": ["No value is given. PBEsol loses its moments, so the response would be of another state than the ground state's. Either state may be the real one.", "The remaining notes are on the crystal's structure and ground state.", "The magnetic order is undecided, since the lowest states are too close to rank with confidence. DFT often gives a metal weak moments that the real one lacks, so this one's may not be real."]}, "run_times": {"this_property": ["PBEsol single point, 2 runs (29 atoms): 14 s (3×3×3 k-mesh, spin-polarised) and 18 s (6×6×6 k-mesh) on 4 vCPUs (AMD EPYC).", "PBEsol single point (29 atoms, 6×6×6 k-mesh, spin-polarised): 11 s on 16 vCPUs (AMD EPYC).", "PBEsol relaxation (29 atoms, 5×5×5 k-mesh, 6 steps): 11 s on 16 vCPUs (AMD EPYC).", "Together these used 8.0 vCPU-minutes."]}}